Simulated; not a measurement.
{"material": "amorphous SiO₂/largely crystalline HfO₂ with an oxide layer of 75% La and 25% Ga", "family": "dipole layers between amorphous silica and largely crystalline hafnia", "design": {"dopant": "La", "codopant": "Ga", "share": 25}, "added_cations_1e14_per_cm2": {"Ga": 1.81, "La": 5.44}, "method": "Learned potentials made this structure. NEP89 quenched the two films, and PET-MAD relaxed them, and then, with every mass set to 25 u, melted the middle of the stack at 5000 K, held it at 3200 K for 4.5 ps, cooled it to 1400 K in 9 ps and then to 100 K, and relaxed it. r²SCAN at 500 eV (PAW, Γ point, dipole correction) then relaxed it for up to 12 steps, towards 0.12 eV/Å. Atoms tagged 0 stayed where the potentials put them, and those tagged 2 moved as one body. The undoped stacks' and crystalline oxides' values were calculated beforehand in the DFT code, with the same PAW files. A threshold shift is the vacuum step of a blank, which is the same stack with a layer of HfO₂, less this stack's.", "check_against_measurements": "This method missed its check: for six elements, differences between mean shifts were 0.32 V off, where 0.25 was allowed and predicting no change gives 0.44. That supports a large change's direction, and not its size. The other quantities are unchecked. No measured shift was compared for Ga.", "limits": "There is no silicon channel, gate metal or fixed charge, and the layer was put at the interface by hand. The potentials have no explicit long-range electrostatics. PET-MAD's energies favour large dipoles more than r²SCAN's do, so it probably exaggerates differences between layers. The slab's free faces can set its gap. The melt's height is fixed by an assumed volume for each oxide, which the added thickness mostly repeats.", "note": "This is one small glass. Its step scatters from glass to glass by 0.6 to 1.2 V, depending on the layer, so only the mean of many is a prediction. A state's shares are as the DFT code divides it among the atoms, and another division would give other shares.", "zero_of_the_shifts": "The blank only adds HfO₂ to HfO₂, which should shift nothing, yet its vacuum step lies 0.26 ± 0.05 V from that of the stack with no layer, for an unknown cause. So the zero of these shifts is unsure by about that much, and those from the blank were mostly more negative than the measured ones.", "threshold_shift_of_all_cells_V": {"mean": -0.557, "standard_error": 0.062, "cells": 128, "mean_from_the_stack_with_no_layer": -0.292}, "r2SCAN": {"vacuum_step_hafnia_less_silica_eV": -1.154, "slab_gap_eV": 4.407, "highest_filled_state_shares": {"Si": 0.0, "O": 0.95, "Hf": 0.04, "Ga": 0.0, "La": 0.01}, "lowest_empty_state_shares": {"Si": 0.02, "O": 0.5, "Hf": 0.14, "Ga": 0.06, "La": 0.28}, "threshold_shift_V": -0.641, "largest_force_left_eV_per_angstrom": 0.282, "dopants": {"Ga": {"effective_coordination_number": 3.95, "oxygen_bond_angstrom": 1.865, "share_of_its_oxygens_on_Si": 0.12, "share_of_its_oxygens_on_Hf": 0.88}, "La": {"effective_coordination_number": 5.47, "oxygen_bond_angstrom": 2.438, "share_of_its_oxygens_on_Si": 0.47, "share_of_its_oxygens_on_Hf": 0.6}}, "Si_O_Si_bridges": 41, "oxygens_on_one_Si": 14, "O_O_bonds": 0}, "structure_from_the_learned_potentials": {"cell_angstrom": [10.5, 10.5, 29.0], "elements": "Si O O Si O O Si O O O O O O O O O O O Si Si O Si O O O O Si Si O O Si O O Si Si O Si O Si Si O O O O Si Si O O O O O O O Si Si O O O Si Si Si O O Si O O O Si O O O Si O O O O Hf O O O O Hf O O O O Hf O O O O O O Hf O Hf O O Hf O O O O Hf Hf Hf Hf Hf O Hf Hf Hf Hf O Hf Hf Hf O Hf O O O O Hf O Hf O O O O O O O O O O Hf O O Hf O Hf O O O O Ga O O O O La La La O O La La La O O Ga O O", "tags": "00100110100011011001000010011011101100100111100001101101110010010111010111121121111211222212122221221222112121112122112211122111221212221122211211111111111111111111", "positions_angstrom": [[9.808, 4.388, 5.947], [6.827, 3.411, 7.741], [5.653, 6.156, 15.138], [0.954, 9.727, 6.394], [6.502, 7.398, 5.399], [5.014, 6.695, 9.716], [2.986, 4.49, 9.121], [2.878, 5.903, 8.303], [8.684, 7.495, 9.739], [0.759, 0.532, 5.409], [5.803, 4.938, 5.951], [9.678, 7.114, 7.402], [5.317, 5.958, 12.258], [7.045, 9.972, 10.506], [9.866, 4.404, 7.562], [3.028, 8.275, 9.324], [0.042, 3.619, 12.552], [4.779, 7.23, 7.236], [6.358, 0.833, 6.383], [8.437, 0.264, 10.968], [8.28, 4.0, 5.553], [10.03, 7.358, 5.839], [0.396, 3.266, 5.454], [7.738, 0.859, 7.281], [6.056, 4.362, 10.239], [0.888, 8.255, 5.713], [6.811, 3.658, 6.144], [10.131, 7.022, 10.377], [2.284, 10.076, 11.139], [4.859, 0.7, 7.099], [0.074, 4.459, 8.996], [2.828, 7.702, 12.041], [4.718, 0.486, 11.332], [3.263, 0.778, 7.533], [5.806, 3.343, 8.994], [3.441, 4.832, 10.676], [3.914, 7.117, 8.579], [10.159, 9.804, 7.416], [6.142, 0.836, 10.72], [6.037, 6.415, 6.594], [4.265, 3.652, 8.56], [4.8, 4.983, 17.221], [5.93, 1.809, 9.469], [1.546, 3.752, 9.033], [4.965, 5.478, 10.789], [0.844, 1.93, 6.259], [7.196, 6.24, 7.752], [6.655, 10.052, 5.402], [10.175, 5.834, 5.273], [2.712, 2.118, 11.588], [0.402, 5.988, 9.434], [2.39, 1.992, 6.822], [0.624, 8.233, 10.654], [3.195, 0.854, 10.767], [7.415, 8.677, 5.796], [9.314, 0.003, 12.259], [9.532, 3.985, 10.16], [3.213, 0.96, 9.138], [9.21, 0.554, 7.928], [8.287, 7.394, 8.171], [9.507, 4.513, 11.72], [6.299, 2.237, 5.538], [8.869, 8.301, 5.151], [2.254, 8.501, 10.777], [10.222, 1.77, 7.459], [8.101, 4.367, 12.517], [7.418, 1.551, 11.553], [6.4, 9.802, 14.839], [7.6, 8.695, 7.438], [9.187, 0.542, 9.557], [2.43, 9.941, 7.063], [4.3, 5.242, 15.642], [3.013, 9.399, 16.601], [10.287, 1.106, 14.738], [6.208, 5.352, 20.136], [6.303, 9.008, 23.837], [7.125, 5.533, 16.527], [8.52, 8.233, 19.225], [2.805, 9.011, 23.839], [9.107, 2.469, 16.875], [0.606, 6.196, 17.641], [0.344, 5.958, 15.727], [8.078, 0.183, 18.033], [4.55, 6.605, 21.835], [9.69, 6.19, 11.734], [4.091, 3.989, 14.689], [4.548, 2.607, 23.411], [9.801, 6.569, 23.796], [1.052, 9.33, 22.026], [2.802, 3.756, 23.849], [9.696, 8.903, 16.6], [6.299, 1.314, 23.782], [0.677, 4.043, 15.238], [2.802, 10.445, 22.306], [1.044, 1.359, 21.826], [6.304, 10.446, 22.309], [4.548, 1.355, 21.825], [5.02, 9.387, 18.735], [9.803, 10.449, 22.312], [9.803, 9.013, 23.844], [9.897, 5.657, 20.14], [4.553, 9.328, 22.02], [8.052, 1.358, 21.83], [4.553, 7.861, 23.416], [3.088, 8.983, 18.528], [8.203, 1.373, 19.8], [1.049, 2.607, 23.416], [7.105, 1.929, 16.804], [6.296, 3.756, 23.839], [1.22, 6.479, 19.504], [8.018, 6.337, 19.648], [0.674, 2.073, 16.29], [8.054, 7.862, 23.416], [1.128, 8.506, 19.158], [6.3, 5.196, 22.315], [2.8, 5.197, 22.321], [4.398, 5.092, 19.209], [5.089, 1.147, 17.177], [1.052, 7.863, 23.421], [9.8, 1.317, 23.786], [6.742, 2.4, 18.74], [3.052, 0.289, 19.722], [6.522, 9.026, 16.249], [9.802, 5.199, 22.322], [8.055, 6.607, 21.834], [6.85, 8.964, 18.154], [9.734, 0.093, 20.19], [6.444, 0.27, 20.23], [8.052, 4.081, 22.029], [8.056, 9.33, 22.024], [2.536, 4.996, 20.153], [2.802, 6.568, 23.792], [3.292, 6.989, 18.878], [2.798, 1.314, 23.777], [1.051, 4.083, 22.034], [6.305, 6.566, 23.786], [10.081, 9.631, 18.369], [0.749, 0.702, 17.81], [4.547, 4.078, 22.024], [8.05, 2.61, 23.416], [9.799, 3.758, 23.848], [4.903, 1.214, 19.29], [4.039, 3.045, 19.294], [1.048, 6.61, 21.838], [4.798, 10.09, 14.577], [6.951, 3.646, 15.859], [9.621, 3.723, 18.222], [0.8, 7.526, 14.542], [7.203, 8.859, 13.782], [6.707, 6.919, 18.025], [8.371, 5.017, 18.083], [3.101, 8.019, 14.248], [1.589, 2.385, 19.744], [8.681, 2.277, 13.606], [2.502, 1.632, 15.458], [0.913, 3.463, 17.86], [2.329, 3.281, 13.45], [9.689, 9.318, 14.459], [7.207, 6.475, 13.212], [2.944, 6.161, 15.562], [7.215, 0.744, 15.029], [3.827, 0.476, 15.969], [9.577, 2.83, 19.805], [8.724, 6.078, 15.399]]}, "structure_after_r2SCAN": {"cell_angstrom": [10.5, 10.5, 29.0], "elements": "Si O O Si O O Si O O O O O O O O O O O Si Si O Si O O O O Si Si O O Si O O Si Si O Si O Si Si O O O O Si Si O O O O O O O Si Si O O O Si Si Si O O Si O O O Si O O O Si O O O O Hf O O O O Hf O O O O Hf O O O O O O Hf O Hf O O Hf O O O O Hf Hf Hf Hf Hf O Hf Hf Hf Hf O Hf Hf Hf O Hf O O O O Hf O Hf O O O O O O O O O O Hf O O Hf O Hf O O O O Ga O O O O La La La O O La La La O O Ga O O", "tags": "00100110100011011001000010011011101100100111100001101101110010010111010111121121111211222212122221221222112121112122112211122111221212221122211211111111111111111111", "positions_angstrom": [[9.808, 4.388, 5.947], [6.827, 3.411, 7.741], [6.043, 5.327, 14.905], [0.954, 9.727, 6.394], [6.502, 7.398, 5.399], [4.985, 6.721, 9.746], [2.984, 4.481, 9.095], [2.878, 5.903, 8.303], [8.703, 7.437, 9.738], [0.759, 0.532, 5.409], [5.803, 4.938, 5.951], [9.678, 7.114, 7.402], [5.156, 5.925, 12.316], [7.026, 9.895, 10.343], [9.866, 4.404, 7.562], [2.985, 8.271, 9.274], [0.417, 3.59, 12.484], [4.779, 7.23, 7.236], [6.358, 0.833, 6.383], [8.422, 0.108, 10.91], [8.28, 4.0, 5.553], [10.03, 7.358, 5.839], [0.396, 3.266, 5.454], [7.738, 0.859, 7.281], [6.031, 4.414, 10.267], [0.888, 8.255, 5.713], [6.811, 3.658, 6.144], [10.132, 6.908, 10.37], [2.216, 10.052, 11.076], [4.859, 0.7, 7.099], [0.126, 4.383, 8.955], [2.887, 7.672, 11.947], [4.717, 0.344, 11.273], [3.263, 0.778, 7.533], [5.811, 3.361, 9.02], [3.39, 4.833, 10.652], [3.914, 7.117, 8.579], [10.159, 9.804, 7.416], [6.154, 0.754, 10.714], [6.037, 6.415, 6.594], [4.265, 3.652, 8.56], [5.297, 4.032, 16.888], [5.951, 1.852, 9.557], [1.591, 3.697, 8.925], [4.886, 5.496, 10.803], [0.844, 1.93, 6.259], [7.196, 6.24, 7.752], [6.655, 10.052, 5.402], [10.175, 5.834, 5.273], [2.79, 2.1, 11.434], [0.422, 5.914, 9.411], [2.39, 1.992, 6.822], [0.612, 8.115, 10.737], [3.213, 0.769, 10.717], [7.415, 8.677, 5.796], [9.375, -0.262, 12.113], [9.669, 3.797, 10.118], [3.248, 0.912, 9.113], [9.21, 0.554, 7.928], [8.287, 7.394, 8.171], [9.749, 4.279, 11.678], [6.299, 2.237, 5.538], [8.869, 8.301, 5.151], [2.24, 8.474, 10.739], [10.222, 1.77, 7.459], [8.369, 3.92, 12.435], [7.442, 1.333, 11.614], [6.899, 9.071, 14.57], [7.6, 8.695, 7.438], [9.188, 0.524, 9.541], [2.43, 9.941, 7.063], [4.803, 4.262, 15.301], [3.472, 8.57, 16.22], [10.708, 0.391, 14.444], [6.748, 4.385, 19.754], [6.837, 8.034, 23.434], [7.52, 4.684, 16.261], [9.051, 7.319, 18.788], [3.339, 8.037, 23.436], [9.56, 1.571, 16.745], [1.008, 5.35, 17.268], [0.508, 5.214, 15.395], [8.586, -0.722, 17.649], [5.083, 5.632, 21.431], [9.695, 5.994, 11.681], [4.789, 2.979, 14.37], [5.082, 1.634, 23.008], [10.335, 5.596, 23.392], [1.585, 8.356, 21.622], [3.335, 2.782, 23.445], [10.245, 8.075, 16.092], [6.833, 0.341, 23.378], [0.773, 3.218, 15.065], [3.336, 9.471, 21.902], [1.578, 0.386, 21.423], [6.837, 9.472, 21.906], [5.081, 0.381, 21.422], [5.444, 8.528, 18.346], [10.337, 9.476, 21.908], [10.337, 8.039, 23.44], [10.409, 4.697, 19.727], [5.086, 8.354, 21.616], [8.586, 0.385, 21.426], [5.087, 6.888, 23.012], [3.529, 8.099, 18.142], [8.774, 0.458, 19.418], [1.583, 1.634, 23.012], [7.561, 1.093, 16.556], [6.83, 2.783, 23.435], [1.736, 5.566, 19.093], [8.525, 5.452, 19.283], [1.105, 1.203, 16.056], [8.588, 6.888, 23.013], [1.593, 7.583, 18.759], [6.834, 4.222, 21.911], [3.334, 4.223, 21.918], [4.909, 4.144, 18.882], [5.55, 0.304, 16.874], [1.586, 6.89, 23.017], [10.333, 0.343, 23.383], [7.201, 1.472, 18.509], [3.527, -0.665, 19.43], [6.992, 8.202, 15.935], [10.335, 4.226, 21.919], [8.589, 5.634, 21.43], [7.303, 8.12, 17.85], [10.252, -0.863, 19.793], [7.015, -0.777, 19.805], [8.586, 3.108, 21.625], [8.59, 8.357, 21.62], [3.057, 4.083, 19.772], [3.336, 5.595, 23.389], [3.77, 6.1, 18.471], [3.331, 0.341, 23.373], [1.585, 3.109, 21.63], [6.839, 5.592, 23.383], [10.547, 8.687, 17.929], [1.244, -0.206, 17.495], [5.081, 3.105, 21.62], [8.584, 1.636, 23.012], [10.333, 2.785, 23.445], [5.412, 0.258, 19.002], [4.553, 2.111, 18.962], [1.581, 5.637, 21.435], [5.302, 9.317, 14.271], [7.56, 2.792, 15.514], [10.163, 2.929, 17.984], [1.241, 6.602, 14.209], [7.742, 8.202, 13.479], [7.125, 6.067, 17.751], [8.867, 4.168, 17.702], [3.551, 7.127, 14.004], [2.121, 1.447, 19.395], [9.107, 1.887, 13.616], [2.941, 0.872, 15.234], [1.439, 2.614, 17.576], [2.667, 2.907, 13.47], [10.216, 8.672, 13.933], [7.363, 5.918, 13.006], [3.38, 5.013, 15.063], [7.69, -0.002, 14.802], [4.29, -0.307, 15.625], [10.116, 1.93, 19.514], [8.97, 5.387, 15.07]]}, "run_times": ["melt and quench of 2 cells with the learned potential PET-MAD, 64 runs (164 atoms): 2,234 to 7,259 s each on 4 vCPUs (AMD EPYC, Intel Xeon).", "r²SCAN relaxation, 128 runs (164 atoms): 120 to 1,363 s each on 16 vCPUs (AMD EPYC, Intel Xeon).", "HSE06 single point, 4 runs (164 atoms): 431 to 812 s each on 16 vCPUs (AMD EPYC, Intel Xeon)."]}